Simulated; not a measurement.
{"formula": "BaSr2Mg2", "space_group": "P4/mbm", "property": "Bader charges", "method": {"name": "r²SCAN, with Bader's analysis of the density", "program": "our DFT code", "known_error": "In our tests on over 100 crystals, our DFT code's and VASP's mean charges of an element differed by 0.01 e in the median, and by about 0.3 e at most, in perchlorates, where our DFT code's match a calculation with all the electrons."}, "notes": ["A Bader charge is not an oxidation state: in a salt it's usually smaller, and in an alloy it also counts how the atoms share the space.", "Our own script averages the atoms' charges, and gives any maximum of the density on a bond between two like atoms of a non-metal or metalloid to those atoms.", "Electrons between the atoms, as in an electride, count as an atom's unless the density has a maximum there."], "values": {"mean_charges_e": {"Ba": 0.88, "Sr": 1.03, "Mg": -1.47}, "mean_basin_volumes_Å3": {"Ba": 39.6, "Sr": 27.3, "Mg": 55.8}}, "structure": {"cell": {"a": 10.183, "c": 3.97}, "sites": [["Ba", "2a", 0, 0, 0], ["Sr", "4g", 0.1318, 0.6318, 0], ["Mg", "4h", 0.3365, 0.8365, 0.5]], "relaxed_in": "r²SCAN", "starting_structure": "a calculated one from the Alexandria database"}, "ground_state": {"method": "r²SCAN", "program": "our DFT code", "energy_above_hull_meV_per_atom": 68, "magnetic_order": "none"}, "run_times": {"this_property": ["Our DFT code, r²SCAN single point with Bader charges (10 atoms, 224 k-points): 33 s on 4 vCPUs (Intel Xeon)."]}}